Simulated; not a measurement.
{"title": "On α-PdCl₂(110), Zn(C₂H₅)₂ hands one C₂H₅ to one Pd atom, and leaves with one of the surface's halogen atoms", "sort": "barrier of a ligand exchange", "process": "A model of a step in thermal atomic layer etching. Materials and reagents are varied systematically, so this pair needn't be a known or workable etch.", "equation": "Cl* + Zn(C₂H₅)₂ → C₂H₅* + ZnCl(C₂H₅)", "notation": "A star marks what is bound to the surface. Each gas is the one written molecule, though some would condense or form dimers, as those of Al and Ga do strongly.", "surface": "α-PdCl₂(110). The reacting atom is one of the top Pd atoms, chosen for its low coordination. It starts with 4 Cl as neighbours, of which no Cl is terminal. Only paths that hand the ligand to that atom were searched.", "series": [{"series": "On chlorides, heavier halides and chlorinated surfaces, Zn(C₂H₅)₂ hands one C₂H₅ to a metal atom, and leaves with one of the surface's halogen atoms", "what_changes": "the surface", "here": "α-PdCl₂(110)"}], "method": {"slab": "The slab was cut from the crystal, at r²SCAN+rVV10's lattice, as a stoichiometric and nonpolar one whose ending the learned potential PET-MAD chose. Both its sides were relaxed in r²SCAN+rVV10 before its lowest atoms were held. For this record DFT relaxed all but the 20 held atoms of the slab's 72 (Pd₂₄Cl₄₈), in a periodic cell of 13.30 by 13.30 Å at 61° (1.55 nm²) that is 27.5 Å high.", "dft": "Plane-wave PAW DFT, with a cutoff of 510 eV (around which the plane waves fade out), a 2×2 mesh of k-points shifted from Γ by 0.5 and 0.5 of a step, Gaussian smearing of 0.02 eV and a dipole correction. Each gas is one molecule in a box, at the same cutoff. Structures were converged on r²SCAN+rVV10's own forces, to 0.03 eV/Å unless a doubt says otherwise, by our optimiser, in which a learned potential only chooses the next point. Each energy is then a single point with a search for lower electronic states, magnetic ones included. The values in HSE06-D3(BJ), rev-vdW-DF2 and RPBE are such single points on r²SCAN+rVV10's structures, and not those methods' own minima or saddles. RPBE has no dispersion term, so can put a state that dispersion binds, as it does a large adsorbed molecule, far too high.", "search": "Paths were searched with the potential PET-MAD (PET-MAD-S 1.6, learned from r²SCAN without spin), with D3(BJ) added. From 32 choices of reacting atoms it relaxed 280 poses with the bonds half made, tried to climb from 39 of them to saddles, and drove the bonds from 20 other starts, and found 25 paths, repeats included. The choices were of these sorts: Zn goes to a bridging Cl of the same Pd atom; Zn goes to a bridging Cl that isn't bonded to that Pd atom. 4 of the lowest paths were then tried in DFT. The record gives one that runs downhill from the gas if there is one, and otherwise the lowest, preferring those without side reactions. Each saddle has a negative curvature in DFT, and was followed down on both sides. A lower path, or another reaction altogether, may exist. Any barrier between the gas and the path's start wasn't searched for in DFT. Where a path's products lie above its saddle, it was ranked mostly by their energy in the potential. The potential also searched for deeper bound states, from about 30 starts in which the ligand had already passed. By the potential, none was deep enough for its rise to the products to exceed the path's largest.", "zero_point_terms": "They are harmonic, from the vibrations of 17 atoms at and around the reacting bonds, with all the others held. None is given for a value whose free molecule isn't wholly among those atoms.", "warnings": "The optimiser's points go through the program's interface for dynamics, which can warn of a trajectory's energy whenever the search jumps to an unrelated structure. A real change of electronic state at a given structure shows against its single point, and is then listed as a doubt."}, "known_errors": ["This sort missed our check against the temperatures at which chlorosilanes begin to exchange Cl for F on fluoride powders, which tests only an order. Over 14 cases, the path's highest point over the free reagent in r²SCAN+rVV10 put 16 of 22 like pairs (73%) in the measured order, where the mark was 75% and chance gives 50%. No other reagent or sort of surface was tested. Si(CH₃)₄, which doesn't react, lay above SiCl₄ on 5 of the 5 fluorides that have both values, where the mark was 5 of 6. No single step's measured barrier was found.", "A search with twice the effort and another seed led DFT to a highest saddle or a product over 0.1 eV lower in 8 of 28 repeated cases (by up to 1.19 eV), and to another sort of outcome in 3. On bare oxides alone, it found a lower one in 4 of 7. A finer k-mesh changed 14 cases' energies by 0.003 eV on average (0.4% of their mean size), and by at most 0.01.", "Molecules and crystals passed our check of the changes between like cases, against measured or tabulated enthalpies, which include the vibrations that these energies lack. r²SCAN+rVV10's mean errors, with their shares of the enthalpies' mean size, were 0.17 eV (5%) for 19 sublimations of halides, 0.10 eV (9%) for 13 gaseous dimers and adducts, 0.31 eV (33%) for 9 gas reactions that each exchange two to four F for Cl (half of it from InF₃ alone) and 0.33 eV (35%) for 4 reactions that form gaseous acetylacetonates. In the first two groups its values mostly lie above the enthalpies. On r²SCAN+rVV10's structures the four shares were 4, 8, 50 and 52% in HSE06-D3(BJ); 11, 10, 39 and 46% in rev-vdW-DF2; 43, 42, 41 and 53% in RPBE; 4, 5, 35 and 24% in ωB97M-V.", "Energies are electronic ones, extrapolated to no smearing, with no zero-point, thermal or entropy terms and no spin–orbit coupling. They hold for this slab and coverage, and the slab's size wasn't varied for this case."], "doubts": ["Some of these results are doubtful; see the notes after them."], "reacting_bonds": {"site_and_mechanism": "Zn goes to a bridging Cl of the same Pd atom", "bonds_to_form": ["C81–Pd15", "Zn73–Cl60"], "bonds_to_break": ["Zn73–C81"], "bonds_free_to_break_or_stay": ["Cl60–Pd15"]}, "outcome": "One saddle was found on the path. The step's largest rise is from the path's end to the products apart.", "values": [{"quantity": "barrier", "definition": "The energy of the saddle less that of the adsorbed complex. The path itself starts 0.04 eV above the latter, and no barrier between those two was calculated.", "eV": {"r²SCAN+rVV10": 0.71, "HSE06-D3(BJ)": 0.83, "rev-vdW-DF2": 0.62, "RPBE": 0.41}, "agreement": "The slab's 3 methods with dispersion span 0.21 eV, or 30% of r²SCAN+rVV10's value.", "zero_point_term_to_add_eV": {"r²SCAN+rVV10": -0.02}}, {"quantity": "saddle's energy from the gas", "definition": "The energy of the saddle less that of the reactants apart. It's negative where the saddle lies below the gas's level.", "eV": {"r²SCAN+rVV10": -0.03, "HSE06-D3(BJ)": 0.09, "rev-vdW-DF2": 0.05, "RPBE": 0.88}, "agreement": "The slab's 3 methods with dispersion lie on both sides of zero, and span 0.12 eV."}, {"quantity": "reverse barrier", "definition": "The energy of the saddle less that of the path's end.", "eV": {"r²SCAN+rVV10": 1.13, "HSE06-D3(BJ)": 1.09, "rev-vdW-DF2": 1.02, "RPBE": 1.03}, "agreement": "The slab's 3 methods with dispersion span 0.11 eV, or 10% of r²SCAN+rVV10's value.", "zero_point_term_to_add_eV": {"r²SCAN+rVV10": -0.03}}, {"quantity": "largest rise", "definition": "Each method's own largest rise from one state to a later one, between the reactants and the products, among the states that it calculated. In r²SCAN+rVV10 it's from the path's end to the products apart.", "eV": {"r²SCAN+rVV10": 0.87, "HSE06-D3(BJ)": 0.83, "rev-vdW-DF2": 0.73, "RPBE": 0.88}, "agreement": "The slab's 3 methods with dispersion span 0.14 eV, or 16% of r²SCAN+rVV10's value."}, {"quantity": "adsorption energy", "definition": "The energy of the adsorbed complex less that of the reactants apart. It's negative where the gas binds, before it reacts. Only places near the reacting sites were searched.", "eV": {"r²SCAN+rVV10": -0.74, "HSE06-D3(BJ)": -0.75, "rev-vdW-DF2": -0.57, "RPBE": 0.47}, "agreement": "The slab's 3 methods with dispersion agree on the sign, and span 0.18 eV, or 24% of r²SCAN+rVV10's value. RPBE, without dispersion, has the opposite sign to r²SCAN+rVV10."}, {"quantity": "reaction energy", "definition": "The energy of the products apart less that of the reactants apart. It's negative where the step releases energy. The surface after was relaxed from this path's end, and may not be in its lowest form.", "eV": {"r²SCAN+rVV10": -0.29, "HSE06-D3(BJ)": -0.21, "rev-vdW-DF2": -0.24, "RPBE": 0.05}, "agreement": "The slab's 3 methods with dispersion agree on the sign, and span 0.08 eV, or 28% of r²SCAN+rVV10's value. RPBE, without dispersion, has the opposite sign to r²SCAN+rVV10."}, {"quantity": "reaction energy before anything leaves", "definition": "The energy of the path's end less that of the reactants apart.", "eV": {"r²SCAN+rVV10": -1.17, "HSE06-D3(BJ)": -1.0, "rev-vdW-DF2": -0.97, "RPBE": -0.14}, "agreement": "The slab's 3 methods with dispersion agree on the sign, and span 0.20 eV, or 17% of r²SCAN+rVV10's value. RPBE, without dispersion, has the same sign as r²SCAN+rVV10."}, {"quantity": "desorption energy of what leaves", "definition": "The energy of the products apart less that of the path's end. It includes the surface's relaxation afterwards, and no barrier to it was searched for.", "eV": {"r²SCAN+rVV10": 0.87, "HSE06-D3(BJ)": 0.79, "rev-vdW-DF2": 0.73, "RPBE": 0.19}, "agreement": "The slab's 3 methods with dispersion agree on the sign, and span 0.14 eV, or 16% of r²SCAN+rVV10's value. RPBE, without dispersion, has the same sign as r²SCAN+rVV10."}], "rate_constants": {"about": "log₁₀ of rates in s⁻¹ over one saddle at one site, by harmonic transition-state theory. Each takes its method's energies, and r²SCAN+rVV10's quantum vibrations of the atoms that the zero-point terms cover, with those under 50 cm⁻¹ raised to that. The spread is that of the methods with dispersion. It isn't the whole error, since tunnelling, other paths, anharmonic motion and the other atoms' entropy are left out. None is given where a barrier is too low for the theory, or from a molecule that the method binds by under 3kT. They haven't been checked against measurements, and aren't rates of growth or etching.", "tables": [{"of": "From the adsorbed complex over the saddle. The molecule can desorb instead, so this doesn't rank gases by how readily they react. Another stretch of the step rises by more than this barrier, so the whole step can be slower.", "rates": [{"celsius": 150, "log10_per_second": {"r²SCAN+rVV10": 4.2, "HSE06-D3(BJ)": 2.7, "rev-vdW-DF2": 5.2, "RPBE": null}, "spread_in_decades": 2.5}, {"celsius": 250, "log10_per_second": {"r²SCAN+rVV10": 5.8, "HSE06-D3(BJ)": 4.6, "rev-vdW-DF2": 6.6, "RPBE": null}, "spread_in_decades": 2.0}, {"celsius": 350, "log10_per_second": {"r²SCAN+rVV10": 6.9, "HSE06-D3(BJ)": 5.9, "rev-vdW-DF2": 7.6, "RPBE": null}, "spread_in_decades": 1.7}]}, {"of": "Backwards from the path's end over the saddle. The molecule can desorb instead, so this doesn't rank gases by how readily they react.", "rates": [{"celsius": 150, "log10_per_second": {"r²SCAN+rVV10": -0.9, "HSE06-D3(BJ)": -0.4, "rev-vdW-DF2": 0.4, "RPBE": 0.3}, "spread_in_decades": 1.3}, {"celsius": 250, "log10_per_second": {"r²SCAN+rVV10": 1.6, "HSE06-D3(BJ)": 2.0, "rev-vdW-DF2": 2.7, "RPBE": 2.6}, "spread_in_decades": 1.1}, {"celsius": 350, "log10_per_second": {"r²SCAN+rVV10": 3.3, "HSE06-D3(BJ)": 3.6, "rev-vdW-DF2": 4.2, "RPBE": 4.2}, "spread_in_decades": 0.9}]}]}, "states": {"about": "All of these are r²SCAN+rVV10's, unless a key names another method. An atom's number is its place in the cell, and a bonded neighbour is any atom within about 1.3 times the sum of the covalent radii, which at a saddle can be a mere contact. Energies count from the surface before the step, with any arriving gas far away. An imaginary wavenumber is from DFT's curvature along a direction that the optimiser's model gave, so its size is a lower limit. Stiff vibrations are the harmonic ones above 1300 cm⁻¹, of the atoms around the reacting bonds alone. A slab's gap and edges are those of the whole thin slab at its k-points, surface states and underside included, so they aren't the material's own. Those points omit Γ, so they can overstate even the slab's gap, and serve only to compare states. Where a molecule has no bound empty level, its LUMO is a state of its box. The dipole is the whole cell's, and is positive where its positive end is on top.", "in_order": [{"state": "the surface before the step", "is": "a minimum", "lengths_Å": {"Cl60–Pd15": 2.31}, "bonded_neighbours_Å": {"Pd15": "Cl59 2.31, Cl58 2.31, Cl69 2.31, Cl60 2.31", "Cl60": "Pd17 2.31, Pd15 2.31"}, "bader_charges_e": {"Pd15": 0.69, "Cl60": -0.35}, "gap_eV": {"r²SCAN+rVV10": 1.17, "HSE06-D3(BJ)": 2.55}, "band_edges_from_the_vacuum_eV": {"r²SCAN+rVV10": {"highest_filled": -6.67, "lowest_empty": -5.5}, "HSE06-D3(BJ)": {"highest_filled": -7.51, "lowest_empty": -4.96}}, "dipole_e_Å": 0.0}, {"state": "the arriving gas", "is": "a molecule of ZnC₄H₁₀", "lengths_Å": {"Zn73–C81": 1.93}, "bonded_neighbours_Å": {"Zn73": "C74 1.93, C81 1.93", "C81": "H83 1.10, H84 1.10, C82 1.53, Zn73 1.93"}, "bader_charges_e": {"Zn73": 0.78, "C81": -0.31}, "homo_lumo_gap_eV": {"r²SCAN+rVV10": 5.2, "HSE06-D3(BJ)": 5.56}}, {"state": "the adsorbed complex", "is": "a minimum off the path, the lowest that was found with the gas whole, which may lie at another site", "energy_eV": -0.74, "lengths_Å": {"Zn73–C81": 1.94, "Zn73–Pd20": 3.19, "Zn73–Cl60": 3.07}, "bonded_neighbours_Å": {"Pd20": "Cl72 2.31, Cl67 2.31, Cl57 2.31, Cl45 2.32", "Cl60": "Pd15 2.32, Pd17 2.32", "Zn73": "C81 1.94, C74 1.94", "C81": "H84 1.10, H83 1.10, C82 1.53, Zn73 1.94"}, "bader_charges_e": {"Pd20": 0.68, "Cl60": -0.37, "Zn73": 0.78, "C81": -0.3, "sum over the atoms from the gas": 0.0}, "gap_eV": {"r²SCAN+rVV10": 0.2, "HSE06-D3(BJ)": 1.19}, "dipole_e_Å": 0.02}, {"state": "the path's start", "is": "a minimum", "energy_eV": -0.7, "lengths_Å": {"C81–Pd15": 4.34, "Zn73–Cl60": 3.07, "Zn73–C81": 1.94, "Cl60–Pd15": 2.32}}, {"state": "the saddle", "is": "a saddle", "energy_eV": -0.03, "lengths_Å": {"C81–Pd15": 2.69, "Zn73–Cl60": 2.72, "Zn73–C81": 1.99, "Cl60–Pd15": 2.84}, "angles_deg": {"Zn73–C81–Pd15": 116, "Cl60–Pd15–C81": 67, "C81–Zn73–Cl60": 80, "Pd15–Cl60–Zn73": 92}, "imaginary_wavenumber_per_cm": 83, "bonded_neighbours_Å": {"Pd15": "Cl69 2.30, Cl59 2.33, Cl58 2.35", "Cl60": "Pd17 2.28, Zn73 2.72", "Zn73": "C74 1.94, C81 1.99, Cl60 2.72", "C81": "H83 1.09, H84 1.11, C82 1.51, Zn73 1.99"}, "bader_charges_e": {"Pd15": 0.65, "Cl60": -0.47, "Zn73": 0.82, "C81": -0.31}, "gap_eV": {"r²SCAN+rVV10": 0.7, "HSE06-D3(BJ)": 1.52}, "dipole_e_Å": 0.36}, {"state": "the path's end", "is": "a minimum", "energy_eV": -1.17, "lengths_Å": {"C81–Pd15": 2.01, "Zn73–Cl60": 2.24, "Zn73–C81": 3.46, "Cl60–Pd15": 3.12}, "bonded_neighbours_Å": {"Pd15": "C81 2.01, Cl59 2.34, Cl69 2.37, Cl58 2.49", "Cl60": "Zn73 2.24, Pd17 2.32", "Zn73": "C74 1.93, Cl60 2.24, Cl45 2.66", "C81": "H83 1.09, H84 1.09, C82 1.51, Pd15 2.01"}, "bader_charges_e": {"Pd15": 0.54, "Cl60": -0.47, "Zn73": 0.91, "C81": -0.04}, "gap_eV": {"r²SCAN+rVV10": 0.36, "HSE06-D3(BJ)": 1.38}, "dipole_e_Å": 0.31, "other_bonds_since_the_reactants": "Cl45–Zn73 formed"}, {"state": "the surface after the step", "is": "a minimum", "lengths_Å": {"C81–Pd15": 2.01}, "bonded_neighbours_Å": {"Pd15": "C81 2.01, Cl59 2.32, Cl69 2.34, Cl58 2.46", "C81": "H83 1.10, H84 1.17, C82 1.51, Pd15 2.01, Pd17 2.44"}, "bader_charges_e": {"Pd15": 0.55, "C81": -0.13}, "gap_eV": {"r²SCAN+rVV10": 0.8, "HSE06-D3(BJ)": 2.12}, "band_edges_from_the_vacuum_eV": {"r²SCAN+rVV10": {"highest_filled": -6.25, "lowest_empty": -5.45}, "HSE06-D3(BJ)": {"highest_filled": -7.04, "lowest_empty": -4.93}}, "dipole_e_Å": 0.06, "other_bonds_since_the_reactants": "Pd17–C81 and Pd17–H84 formed"}, {"state": "the leaving gas", "is": "a molecule of ZnC₂H₅Cl", "lengths_Å": {"Zn73–Cl60": 2.08}, "stiff_vibrations_per_cm": [1446, 3026, 3065], "bonded_neighbours_Å": {"Cl60": "Zn73 2.08", "Zn73": "C74 1.91, Cl60 2.08"}, "bader_charges_e": {"Cl60": -0.61, "Zn73": 0.89}, "homo_lumo_gap_eV": {"r²SCAN+rVV10": 6.1, "HSE06-D3(BJ)": 6.58}}]}, "structures": {"about": "Positions in Å of the reacting groups and the atoms that hold them, with the vacuum along +z. The minima and saddles are r²SCAN+rVV10's. The slab is periodic in its plane, so two bonded atoms may be printed a cell apart.", "the path's start": "Pd15 13.47 4.01 14.10; Pd17 11.76 6.91 14.10; Cl45 15.70 9.24 12.94; Cl58 12.95 1.75 14.17; Cl59 11.27 4.67 14.42; Cl60 13.99 6.27 14.11; Cl69 15.66 3.33 13.84; Zn73 15.71 7.19 16.48; C74 14.66 8.83 16.58; C75 13.29 8.61 17.23; H76 14.53 9.23 15.57; H77 15.23 9.59 17.14; H78 13.38 8.30 18.28; H79 12.72 7.83 16.72; H80 12.68 9.52 17.22; C81 16.63 5.50 16.66; C82 17.67 5.45 17.79; H83 17.10 5.23 15.71; H84 15.86 4.73 16.83; H85 18.16 4.48 17.86; H86 17.21 5.65 18.77; H87 18.45 6.20 17.65", "the saddle": "Pd15 13.62 3.86 14.56; Pd17 11.70 6.89 14.17; Cl45 15.77 9.31 12.82; Cl58 12.89 1.68 14.05; Cl59 11.46 4.68 14.84; Cl60 13.89 6.55 13.68; Cl69 15.72 3.14 13.96; Zn73 14.71 7.36 16.15; C74 14.35 9.24 16.49; C75 13.05 9.45 17.27; H76 14.29 9.72 15.51; H77 15.20 9.67 17.02; H78 13.09 9.01 18.27; H79 12.19 9.01 16.75; H80 12.83 10.51 17.39; C81 14.96 5.39 16.31; C82 15.49 4.68 17.53; H83 15.59 5.26 15.42; H84 13.89 5.19 16.11; H85 15.60 3.60 17.36; H86 14.85 4.82 18.39; H87 16.49 5.05 17.78", "the path's end": "Pd15 13.43 3.79 15.10; Pd17 11.67 6.92 14.15; Cl45 15.69 9.30 12.88; Cl58 12.84 1.61 14.06; Cl59 11.31 4.79 14.97; Cl60 13.88 6.49 13.59; Cl69 15.63 3.24 14.44; Zn73 14.41 8.20 14.94; C74 14.46 9.07 16.66; C75 13.09 9.09 17.33; H76 14.83 10.09 16.51; H77 15.20 8.55 17.28; H78 12.70 8.08 17.50; H79 12.35 9.63 16.73; H80 13.14 9.59 18.30; C81 14.10 5.11 16.47; C82 14.14 4.35 17.76; H83 15.08 5.45 16.13; H84 13.39 5.95 16.49; H85 14.82 3.49 17.70; H86 13.16 3.99 18.06; H87 14.51 4.99 18.57"}, "notes_on_the_results": {"doubts": ["In the path's start the gap has closed, or nearly, so electrons have probably moved in a way that this functional and cell describe poorly."]}, "run_times": ["search for a molecule's low forms with the learned potential OrbMol-v2, 2 runs (9 to 15 atoms): 14 to 43 s each on 8 vCPUs (AMD EPYC).", "search for the step's paths with the learned potential PET-MAD and D3(BJ) (87 atoms): 4,071 s on 16 vCPUs (AMD EPYC).", "r²SCAN+rVV10 relaxation, with the learned potential PET-MAD choosing the steps, 10 runs (72 to 87 atoms): 85 to 540 s each on 16 vCPUs (AMD EPYC, AMD EPYC 9755, Intel Xeon, Intel Xeon 6975P-C).", "r²SCAN+rVV10 single point, with a search for lower electronic states, 13 runs (72 to 87 atoms): 340 to 976 s each on 16 vCPUs (AMD EPYC, AMD EPYC 9755, Intel Xeon, Intel Xeon 6975P-C).", "r²SCAN+rVV10 relaxation of a molecule in the DFT code, with the learned potential PET-MAD choosing the steps, 3 runs (9 to 15 atoms): 23 to 25 s each on 8 vCPUs (AMD EPYC, AMD EPYC 9755).", "r²SCAN+rVV10 single point of a molecule in the DFT code, with a search for lower electronic states, 5 runs (9 to 15 atoms): 29 to 53 s each on 8 vCPUs (AMD EPYC, AMD EPYC 9755).", "r²SCAN+rVV10 search for saddles and their ends in the DFT code, with the learned potential PET-MAD choosing the steps (87 atoms): 1,903 s on 16 vCPUs (AMD EPYC).", "rev-vdW-DF2 single point of a molecule in the DFT code, with a search for lower electronic states, 4 runs (9 to 15 atoms): 24 to 42 s each on 8 vCPUs (AMD EPYC, AMD EPYC 9755, Intel Xeon).", "RPBE single point of a molecule in the DFT code, with a search for lower electronic states, 4 runs (9 to 15 atoms): 11 to 23 s each on 8 vCPUs (AMD EPYC, AMD EPYC 9755, Intel Xeon).", "HSE06-D3(BJ) single point of a molecule in the DFT code, with a search for lower electronic states, 2 runs (9 to 15 atoms): 32 to 42 s each on 8 vCPUs (AMD EPYC, AMD EPYC 9755).", "rev-vdW-DF2 single point, with a search for lower electronic states, 3 runs (72 to 78 atoms): 170 to 391 s each on 16 vCPUs (AMD EPYC, AMD EPYC 9755, Intel Xeon 6975P-C).", "RPBE single point, with a search for lower electronic states, 3 runs (72 to 78 atoms): 158 to 303 s each on 16 vCPUs (AMD EPYC, AMD EPYC 9755, Intel Xeon 6975P-C).", "HSE06-D3(BJ) single point, with a search for lower electronic states, 2 runs (72 to 78 atoms): 39 to 41 s each on one H100.", "rev-vdW-DF2 single points on 4 structures in the DFT code, with a search for lower electronic states (87 atoms): 1,477 s on 16 vCPUs (Intel Xeon 6975P-C).", "RPBE single points on 4 structures in the DFT code, with a search for lower electronic states (87 atoms): 1,281 s on 16 vCPUs (AMD EPYC 9755).", "HSE06-D3(BJ) single points on 4 structures in the DFT code, with a search for lower electronic states (87 atoms): 135 s on one H100.", "r²SCAN+rVV10 force constants by finite differences in the DFT code, 5 runs (72 to 87 atoms): 760 to 2,920 s each on 16 vCPUs (AMD EPYC, Intel Xeon, Intel Xeon 6975P-C).", "r²SCAN+rVV10 force constants by finite differences in the DFT code, 2 runs (9 to 15 atoms): 135 to 279 s each on 8 vCPUs (AMD EPYC, AMD EPYC 9755).", "search for bound states with the learned potential PET-MAD and D3(BJ) (87 atoms): 256 s on 16 vCPUs (Intel Xeon).", "HSE06-D3(BJ) single point, with a search for lower electronic states (72 atoms): 30 s on one H200.", "search for low forms with the learned potential PET-MAD and D3(BJ) (78 atoms): 724 s on 16 vCPUs (AMD EPYC).", "r²SCAN+rVV10 relaxation of a molecule in the DFT code, with the learned potential OrbMol-v2 choosing the steps, 2 runs (9 to 15 atoms): 18 to 21 s each on 16 vCPUs (AMD EPYC).", "HSE06-D3(BJ) single point of a molecule in the DFT code, with a search for lower electronic states, 2 runs (9 to 15 atoms): 13 to 14 s each on one H200.", "ωB97M-V single point of a molecule in the DFT code, with a search for lower electronic states, 2 runs (9 to 15 atoms): 20 to 21 s each on one H200."]}